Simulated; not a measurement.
{"material": "ZrSe₂ on ZrS₂", "family": "stacked monolayers of transition-metal dichalcogenides", "design": {"first": "ZrS2", "second": "ZrSe2"}, "what": "The band offsets of one monolayer on another. The barrier for an electron is the second sheet's conduction edge less the first's, and for a hole the first's valence edge less the second's. Where a sheet's two faces are of different elements, the one named last faces the other sheet. A polar sheet's free structure may be given either way up. No sheet's stability was tested. Structures are Cartesian, in Å.", "method": "Each free sheet is relaxed in r²SCAN+rVV10 within its structure type, after a rough relaxation in PBEsol. Its band edges against the vacuum are HSE06's, with r²SCAN's shift by spin–orbit coupling. A slightly strained common cell, relaxed in r²SCAN+rVV10, adds the dipole that joining makes. It stands for a twisted or incommensurate stack, on which the spacing and binding depend. The sheets' mixing of states and screening of each other are left out, as are excitons, and an alloy is one ordered cell. All is in VASP, without spin polarisation.", "check_against_measurements": {"summary": "Five measured barriers for electrons, all between dichalcogenides of Mo, W or Pt, were missed by 0.07 eV on average, and the difference between two that share a sheet by 0.13 eV, against 0.29 for predicting no change. Three are differences of excitons' energies that neglect their binding, so are probably too small (Baranowski 2017, Catanzaro 2023, Zhao 2024), one is converted from a valence offset (Li 2021, with Goryca 2019's gaps), and the only one from tunnelling spectra was missed by 0.26 eV (Zhang 2025). No polar sheet, no sheet of Zr, Hf or Pd, and no gap or binding energy was checked.", "properties": {"barrier for electrons": {"bar": "missed, with only five measured junctions and four independent changes, where it asks for six of each (their error in a change was 0.13 eV, against 0.29 for predicting none)", "least_change_taken_as_resolved": "0.3 eV"}}, "failed": {"barrier for holes": "an error in a change of 1.12 eV, against a bar of 0.35 and 1.07 for predicting no change, mostly through three doubtful measurements among nine"}}, "caution": "Some of these results are doubtful; see the notes after them.", "first": {"name": "ZrS2", "formula": "ZrS2", "structure_type": "octahedra, like CdI₂", "edges_against_the_facing_vacuum_eV": {"r2SCAN": {"valence": -6.782, "conduction": -5.244}, "HSE06": {"valence": -7.099, "conduction": -5.074}, "HSE06_with_spin_orbit_shift": {"valence": -7.056, "conduction": -5.076}}, "edges_in_this_cell's_zone": ["Γ", "M"], "gap_eV": 1.981, "least_direct_gap_eV": 2.562, "vacuum_rise_from_far_to_facing_side_eV": -0.0, "before_relaxing": {"symbols": ["S", "Zr", "S"], "cell": [[3.6751, 0.0, 0.0], [-1.83755, 3.18273, 0.0], [0.0, 0.0, 16.900193]], "positions": [[-0.0, 2.12182, 7.0], [0.0, 0.0, 8.450097], [1.83755, 1.06091, 9.900193]]}, "relaxed": {"symbols": ["S", "Zr", "S"], "cell": [[3.678316, 0.0, 0.0], [-1.839158, 3.185515, 0.0], [0.0, 0.0, 16.88292]], "positions": [[-0.0, 2.123677, 7.0], [-0.0, 0.0, 8.44146], [1.839158, 1.061838, 9.88292]]}}, "second": {"name": "ZrSe2", "formula": "ZrSe2", "structure_type": "octahedra, like CdI₂", "edges_against_the_facing_vacuum_eV": {"r2SCAN": {"valence": -5.984, "conduction": -5.126}, "HSE06": {"valence": -6.212, "conduction": -4.981}, "HSE06_with_spin_orbit_shift": {"valence": -6.053, "conduction": -4.978}}, "edges_in_this_cell's_zone": ["Γ", "M"], "gap_eV": 1.075, "least_direct_gap_eV": 1.757, "vacuum_rise_from_far_to_facing_side_eV": -0.0, "before_relaxing": {"symbols": ["Se", "Zr", "Se"], "cell": [[3.8896, 0.0, 0.0], [-1.9448, 3.368492, 0.0], [0.0, 0.0, 17.069465]], "positions": [[0.0, 2.245662, 7.0], [0.0, 0.0, 8.534733], [1.9448, 1.122831, 10.069465]]}, "relaxed": {"symbols": ["Se", "Zr", "Se"], "cell": [[3.796468, 0.0, 0.0], [-1.898234, 3.287837, 0.0], [0.0, 0.0, 17.132523]], "positions": [[-0.0, 2.191892, 7.0], [-0.0, 0.0, 8.566262], [1.898234, 1.095946, 10.132523]]}}, "alignment": "type II, with electrons in ZrS₂ and holes in ZrSe₂, 0.99 eV apart", "barriers_from_first_into_second_eV": {"electron": 0.082, "hole": -0.988}, "stack": {"principal_strains": [[0.0162, 0.0162], [-0.0154, -0.0154]], "spacing_A": 3.329, "rigid_binding_meV_per_A2": 13.67, "rise_of_second_sheet_by_the_dipole_eV": -0.016, "before_relaxing": {"symbols": ["S", "Zr", "S", "S", "Zr", "S", "S", "Zr", "S", "S", "Zr", "S", "S", "Zr", "S", "S", "Zr", "S", "S", "Zr", "S", "Se", "Zr", "Se", "Se", "Zr", "Se", "Se", "Zr", "Se", "Se", "Zr", "Se", "Se", "Zr", "Se", "Se", "Zr", "Se", "Se", "Zr", "Se"], "cell": [[9.889445, 0.0, 0.0], [-4.944722, 8.56451, 0.0], [0.0, 0.0, 23.354443]], "positions": [[4.238333, 0.815668, 7.0], [6.3575, 1.223501, 8.44146], [4.944723, 2.854837, 9.88292], [3.531945, 4.486172, 7.0], [5.651112, 4.894006, 8.44146], [4.238334, 6.525341, 9.88292], [0.706389, 2.039169, 7.0], [2.825556, 2.447003, 8.44146], [1.412778, 4.078338, 9.88292], [2.825556, 8.156676, 7.0], [0.0, 0.0, 8.44146], [8.476667, 1.631335, 9.88292], [0.0, 5.709673, 7.0], [2.119167, 6.117507, 8.44146], [0.70639, 7.748842, 9.88292], [7.063889, 3.26267, 7.0], [-0.706389, 3.670504, 8.44146], [-2.119166, 5.301839, 9.88292], [-3.531944, 6.933174, 7.0], [-1.412777, 7.341008, 8.44146], [2.119167, 0.407834, 9.88292], [2.429167, 5.471839, 16.354443], [1.722778, 7.511008, 14.788181], [0.31, 5.879673, 13.22192], [5.254723, 3.024836, 16.354443], [4.548334, 5.064006, 14.788181], [3.135556, 3.43267, 13.22192], [8.080278, 0.577833, 16.354443], [7.373889, 2.617003, 14.788181], [5.961111, 0.985667, 13.22192], [-1.102777, 4.248337, 16.354443], [-1.809166, 6.287507, 14.788181], [6.667501, 4.656171, 13.22192], [1.722778, 1.801335, 16.354443], [1.016389, 3.840504, 14.788181], [-0.396389, 2.209169, 13.22192], [-0.396388, 7.918842, 16.354443], [3.841945, 1.393501, 14.788181], [-2.515555, 8.326676, 13.22192], [5.961112, 6.69534, 16.354443], [0.31, 0.17, 14.788181], [3.841945, 7.103174, 13.22192]]}, "relaxed": {"symbols": ["S", "Zr", "S", "S", "Zr", "S", "S", "Zr", "S", "S", "Zr", "S", "S", "Zr", "S", "S", "Zr", "S", "S", "Zr", "S", "Se", "Zr", "Se", "Se", "Zr", "Se", "Se", "Zr", "Se", "Se", "Zr", "Se", "Se", "Zr", "Se", "Se", "Zr", "Se", "Se", "Zr", "Se"], "cell": [[9.889445, 0.0, 0.0], [-4.944722, 8.56451, 0.0], [0.0, 0.0, 23.341158]], "positions": [[4.239141, 0.816872, 7.000294], [6.357079, 1.222531, 8.414549], [4.946141, 2.855698, 9.832977], [3.532365, 4.484598, 7.0], [5.651988, 4.893769, 8.414595], [4.239698, 6.522501, 9.819473], [0.705713, 2.039357, 7.000003], [2.824837, 2.448335, 8.414768], [1.410285, 4.077952, 9.832237], [2.825646, 8.15688, 7.000196], [-1.7e-05, 0.000426, 8.414785], [8.474524, 1.629301, 9.826596], [0.000585, 5.709771, 7.002255], [2.11922, 6.11644, 8.414566], [0.706905, 7.747241, 9.831533], [7.062849, 3.262456, 7.000201], [-0.706918, 3.670781, 8.414544], [-2.115315, 5.304958, 9.827737], [-3.531935, 6.933342, 7.000335], [-1.411815, 7.341321, 8.414211], [2.116965, 0.41076, 9.81996], [2.4284, 5.471401, 16.34052], [1.722046, 7.511328, 14.748101], [0.309447, 5.879084, 13.149381], [5.254923, 3.024722, 16.340158], [4.548091, 5.063609, 14.746901], [3.13615, 3.433062, 13.151788], [8.080025, 0.57902, 16.340971], [7.373404, 2.616254, 14.745762], [5.96208, 0.986905, 13.15172], [-1.102938, 4.248454, 16.34095], [-1.808737, 6.286207, 14.747479], [6.663853, 4.653853, 13.156142], [1.723076, 1.80137, 16.340942], [1.015914, 3.840313, 14.747531], [-0.392711, 2.210563, 13.156028], [-0.395896, 7.918419, 16.339646], [3.842682, 1.394834, 14.746092], [-2.514131, 8.32275, 13.164211], [5.961258, 6.694976, 16.341158], [0.31006, 0.170321, 14.747607], [3.839525, 7.107455, 13.16451]]}}, "notes_on_the_results": {"warnings": ["One barrier is too near zero for this method to settle the type of alignment."]}, "run_times": ["r²SCAN+rVV10 relaxation of a free sheet in VASP, on 9×9 k-points (3 atoms): 298 s on 16 vCPUs (Intel Xeon).", "r²SCAN and HSE06 bands of a free sheet in VASP, on 12×12 k-points, 2 runs (3 atoms): 104 to 206 s each on 16 vCPUs (AMD EPYC, Intel Xeon).", "r²SCAN bands of a free sheet with spin–orbit coupling in VASP, on 24×24 k-points, 2 runs (3 atoms): 168 to 201 s each on 16 vCPUs (AMD EPYC).", "r²SCAN+rVV10 relaxation of a free sheet in VASP, on 8×8 k-points (3 atoms): 303 s on 16 vCPUs (Intel Xeon).", "r²SCAN+rVV10 search for the stack's spacing in VASP, on 3×3 k-points (42 atoms): 704 s on 16 vCPUs (AMD EPYC).", "r²SCAN+rVV10 relaxation of the stack in VASP, on 3×3 k-points (42 atoms): 1,163 s on 16 vCPUs (AMD EPYC).", "r²SCAN+rVV10 energy and dipole of the stack in VASP, on 3×3 k-points (42 atoms): 611 s on 16 vCPUs (AMD EPYC).", "r²SCAN+rVV10 energy and dipole of the stack's lower sheet in VASP, on 3×3 k-points (21 atoms): 558 s on 16 vCPUs (AMD EPYC).", "r²SCAN+rVV10 energy and dipole of the stack's upper sheet in VASP, on 3×3 k-points (21 atoms): 475 s on 16 vCPUs (AMD EPYC)."]}